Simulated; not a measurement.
{"formula": "Na2Sr3PuO6", "space_group": "C2/m", "property": "magnetic ground state among collinear orders", "method": {"name": "r²SCAN", "program": "dft", "known_error": "On compounds of Ce, Yb and the actinides in our tests, it told rightly whether a magnet has a net moment or is an antiferromagnet in 29 of 41, and gave moments to 30 of 43 that have no magnetic order."}, "notes": ["The moments are spins alone, and a site's is that within a sphere whose radius is about 0.4 of its atom's shortest bond.", "The values with spin–orbit coupling rest on a further run, with no atom moved and the spins started along c. All the others leave it out. A small change in an actinide's spin doesn't show that the coupling matters little.", "A partly filled 5f shell has several states in r²SCAN, and a calculation can end in one that is up to 0.1 eV per atom above the lowest, with another gap and another ranking of the magnetic orders.", "The moments on plutonium are the spins alone, without the orbital moment, which opposes the spin and is usually as large or larger. The real moments on plutonium, and their order, may be quite different, or they may vanish.", "r²SCAN puts the filled 5f levels of plutonium too high and the empty ones too low, so the real gap may be much wider than r²SCAN's, as it was by 1.5 to 2 eV in our tests of three dioxides."], "caution": "Some of these results are doubtful; see the notes after them.", "values": {"magnetic_order": "antiferromagnetic", "kind_of_order_is_decided_in_this_method": false, "net_moment_μB_per_formula_unit": 0.0, "site_moments_μB": {"Pu": [3.6, -3.6]}, "with_spin_orbit": {"sizes_of_spin_moments_μB": {"Pu": 3.42}}, "without_it_on_the_same_k_points": {"sizes_of_spin_moments_μB": {"Pu": 3.6}}, "list_of_orders": [{"order": "the ground state's order (spins opposed in all of the Pu–Pu pairs at 6.07 Å, half at 6.12 Å and all at 6.14 Å)", "energy_meV_per_magnetic_atom": -1.1}, {"order": "spins opposed in all of the Pu–Pu pairs at 6.07 Å, all at 6.12 Å and none at 6.14 Å", "energy_meV_per_magnetic_atom": -0.8}, {"order": "spins opposed in all of the Pu–Pu pairs at 6.07 Å, none at 6.12 Å and none at 6.14 Å", "energy_meV_per_magnetic_atom": -0.8}, {"order": "spins opposed in none of the Pu–Pu pairs at 6.07 Å, all at 6.12 Å and none at 6.14 Å", "energy_meV_per_magnetic_atom": -0.6}, {"order": "parallel spins", "energy_meV_per_magnetic_atom": 0}]}, "structure": {"cell": {"a": 6.135, "b": 10.59, "c": 6.071, "beta": 109.41}, "sites": [["Na", "4g", 0, 0.1656, 0], ["Sr", "2c", 0, 0, 0.5], ["Sr", "4h", 0, 0.326, 0.5], ["Pu", "2b", 0, 0.5, 0], ["O", "4i", 0.2835, 0, 0.2395], ["O", "8j", 0.2306, 0.3496, 0.2393]], "relaxed_in": "r²SCAN", "starting_structure": "a calculated one from the Alexandria database"}, "ground_state": {"method": "r²SCAN", "program": "dft", "energy_above_hull_meV_per_atom": 27}, "notes_on_the_results": {"notes": ["By their coarse meshes of k-points, the list's energies can be several meV off.", "The magnetic order is undecided, since the lowest states are too close to rank with confidence. One of them has a net moment of 4.0 μB per formula unit, and the values are for another. Spins are opposed in all of the Pu–Pu pairs at 6.07 Å and in half at 6.12 Å. The spins form alternating (1 1 −1) layers, 4.5 Å apart. With its spins parallel, the net moment is 4.00 μB per formula unit, which counts the spin outside the spheres too.", "This is the lowest state found from six collinear starts. The list's distances and energies, per Pu, are from rougher runs with fewer k-points, on the structure relaxed from parallel spins. With the full k-points, and relaxed only where that promised a gain, this state lies 0.3 meV per Pu below parallel spins. Relaxing this order promised next to no gain, so its structure is the one to which the parallel start relaxed. The gap depends on the order: in r²SCAN and on the same k-points, another state, with a net moment of 4.0 μB per formula unit, has a gap that is 0.10 eV narrower. In the rougher runs, an opposed order at −0.8 meV per Pu has a gap in r²SCAN that is 0.18 eV wider than parallel spins'. The list leaves out further states, from 0.0 up."]}}